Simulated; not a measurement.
{"formula": "Cs2AlBSe4", "space_group": "C2", "property": "effective masses", "method": {"name": "r²SCAN+rVV10 without spin–orbit coupling or phonons, as the bare bands' conductivity masses, averaged over each edge's carriers at 300 K", "program": "The DFT code and BoltzTraP2 26.3.1", "known_error": "In our tests against HSE06 with spin–orbit coupling, r²SCAN's mean masses were 8% off for the electrons of 12 semiconductors and 13% off for the holes of nine, which were mostly too light."}, "notes": ["A carrier's mass is the harmonic mean over directions.", "The distance to the next band is the least at one k-point, among the states within 0.1 eV of the edge.", "Values are capped at 50 mₑ. A heavier mass is only rough, and the interpolation's noise can make it far too light.", "Coordinates of k are in the reciprocal axes of the conventional cell.", "The remaining notes are on the crystal's structure and ground state.", "The gap in r²SCAN+rVV10 is typically 20 to 30% too narrow, by our tests."], "structure": {"cell": {"a": 7.445, "b": 12.463, "c": 5.852, "beta": 112.93}, "sites": [["Cs", "2a", 0, 0, 0], ["Cs", "2b", 0, 0.7139, 0.5], ["Al", "2a", 0, 0.3562, 0], ["B", "2b", 0, 0.3531, 0.5], ["Se", "4c", 0.1692, 0.2562, 0.8027], ["Se", "4c", 0.1703, 0.4517, 0.371]], "relaxed_in": "r²SCAN+rVV10", "starting_structure": "a calculated one from the Open Quantum Materials Database"}, "values": {"electron_mass_mₑ": 0.87, "electron_masses_by_direction_mₑ": {"at 6° from the normal to the ab plane": 0.49, "at 6° from a": 0.91, "along b": 3.2}, "electron_density_of_states_mass_mₑ": 1.7, "effective_density_of_conduction_states_at_300_K_per_cm3": 5.7e+19, "conduction_bottom_at": "near k = (0.34, 0, 0.37)", "distance_to_the_next_conduction_band_eV": 0.58, "hole_mass_mₑ": 1.7, "hole_masses_by_direction_mₑ": {"at 3° from c": 0.92, "at 3° from the normal to the bc plane": 1.4, "along b": "over 50"}, "hole_density_of_states_mass_mₑ": 3.3, "effective_density_of_valence_states_at_300_K_per_cm3": 1.5e+20, "valence_top_at": "near k = (0, 0.5, 0)", "distance_to_the_next_valence_band_eV": 0.44}, "ground_state": {"method": "r²SCAN+rVV10", "program": "dft", "energy_above_hull_meV_per_atom": 43, "magnetic_order": "none"}, "notes_on_the_results": {"notes": ["Holes, whose edge lies at a point near k = (0, 0.5, 0): 0.92 mₑ at 3° from c, 1.40 at 3° from the normal to the bc plane and 82 along b, with a harmonic mean of 1.65. Their density-of-states mass, with all bands and valleys, is 3.33 mₑ. At the edge's own wavevector, the next band lies 0.61 eV lower. Among the states within 0.1 eV of the edge, that vertical distance falls to about 0.44 eV."]}, "run_times": {"this_property": ["r²SCAN+rVV10 single point with band energies, 5 runs (8 atoms, 36 k-points): from 11 s (bands at 69 k-points) to 32 s (bands at 288 k-points) on 16 vCPUs (Intel Xeon), summing to 1.8 min.", "r²SCAN+rVV10 single point with band energies (8 atoms, 36 k-points, bands at 2 k-points): 19 s on 4 vCPUs (Intel Xeon).", "BoltzTraP2, band interpolation and Boltzmann transport (8 atoms, 4 bands, 572 irreducible k-points): 5 s on 4 vCPUs (AMD EPYC).", "Together these used 30 vCPU-minutes."]}}